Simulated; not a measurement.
{"formula": "Pd6CuTe", "space_group": "C2/m", "property": "relaxed structure and formation energy", "method": {"name": "r²SCAN", "program": "dft", "known_error": "On alloys and other crystals with few anions or none in our tests, it missed measured formation enthalpies by 0.05 eV per atom and volumes by 1.5% on average. Its competing phases and elements may have used any of our builds. Put on one zero, their energies agreed within 0.13 meV per atom in nine of ten, but about one magnetic run in fifty ended in another state."}, "notes": ["A learned potential took the relaxation's first steps, and DFT finished it. No distortion of lower symmetry was looked for, except any that an order of spins or orbitals brings, so the crystal may be unstable against one.", "The values with spin–orbit coupling rest on a further run, with no atom moved. All the others leave it out.", "The hull is built from a list of measured and predicted phases of these elements, in the same method. Most of those were relaxed by a learned potential and then loosely by DFT, which in a few left the potential's cell as it was.", "In our tests the cohesive energies of 22 transition metals missed by 0.4 eV per atom on average, and a compound carries its elements' errors in proportion.", "The states at the Fermi level are averaged over about 0.1 eV.", "A label such as Pd1 counts that element's sites, in the structure's order.", "The formation energy is relative to fcc Pd (ferromagnetic in r²SCAN, unlike the real metal; the moments lower that metal by about 10 meV per Pd atom), fcc Cu and trigonal Te.", "Our list of phases has no other structure of this formula, so none was compared."], "structure": {"cell": {"a": 8.561, "b": 4.106, "c": 7.898, "beta": 117.7}, "sites": [["Pd", "4i", 0.2399, 0, 0.8754], ["Pd", "4i", 0.2494, 0, 0.3694], ["Pd", "4i", 0.4975, 0, 0.7698], ["Cu", "2a", 0, 0, 0], ["Te", "2c", 0, 0, 0.5]], "relaxed_in": "r²SCAN", "before_relaxation": {"source": "a calculated one from the Alexandria database", "space_group": "C2/m", "cell": {"a": 8.647, "b": 4.154, "c": 7.972, "beta": 117.54}, "sites": [["Pd", "4i", 0.2397, 0, 0.8754], ["Pd", "4i", 0.2503, 0, 0.37], ["Pd", "4i", 0.4968, 0, 0.7687], ["Cu", "2a", 0, 0, 0], ["Te", "2c", 0, 0, 0.5]]}}, "values": {"formation_energy_eV_per_atom": -0.157, "energy_above_hull_meV_per_atom": 31, "cohesive_energy_eV_per_atom": 4.0, "band_gap_eV": 0.0, "states_at_fermi_level_per_eV_per_atom": 0.42, "unenhanced_sommerfeld_coefficient_mJ_per_K2_per_mol_of_atoms": 0.99, "density_g_per_cm3": 11.21, "volume_Å3_per_atom": 15.36, "magnetic_order": "none", "formation_energy_with_spin_orbit_eV_per_atom": -0.15, "band_gap_with_spin_orbit_eV": 0.0, "states_at_fermi_level_with_spin_orbit_per_eV_per_atom": 0.43, "dimensions_of_bonding": 3, "is_polar": false, "nearest_neighbours_Å": {"Pd–Cu": 2.66, "Pd–Pd": 2.66, "Pd–Te": 2.71}, "neighbours": {"Pd1": "8 Pd at 2.66 to 2.85 Å, 3 Cu (1 at 2.66 and 2 at 2.85 Å) and 1 Te at 2.71 Å", "Pd2": "1 Cu at 2.70 Å, 3 Te (1 at 2.77 and 2 at 2.80 Å) and 8 Pd at 2.78 to 2.91 Å", "Pd3": "8 Pd at 2.66 to 2.87 Å, 2 Cu at 2.74 Å and 2 Te at 2.97 Å", "Cu": "12 Pd at 2.66 to 2.85 Å [cuboctahedron]", "Te": "12 Pd at 2.71 to 2.97 Å [TePd₁₂ cuboctahedron]"}, "lowest_mixture_of_other_formulas": [{"formula": "Pd5Te", "space_group": "C2/m", "share_of_atoms": 0.75, "formation_energy_eV_per_atom": -0.208, "structure_is_by_analogy": true}, {"formula": "PdCu", "space_group": "Pm-3m", "share_of_atoms": 0.25, "formation_energy_eV_per_atom": -0.124, "structure_is_from": "the Materials Project"}], "energy_above_that_mixture_meV_per_atom": 31}, "notes_on_the_results": {"notes": ["Through its 1 Te, Pd1 shares corners with 11 Pd (Pd–Te–Pd 58 to 180°). Through its 3 Te, Pd2 shares edges with 5 Pd, and corners with 23 Pd (Pd–Te–Pd 58 to 180°). Through its 2 Te, Pd3 shares edges with 3 Pd, and corners with 16 Pd (Pd–Te–Pd 58 to 180°). That count leaves out Cu.", "The relaxed crystal is itself among the listed phases, one from Alexandria.", "No lower state came from starting with parallel spins."]}, "run_times": {"relaxation_and_ground_state": ["The learned potential PET-MAD, first guess at the structure, which DFT may not use (8 atoms): 11 s on 4 vCPUs (AMD EPYC).", "r²SCAN single point, 4 runs (8 atoms): from 9 s (81 k-points, spin-polarised) to 25 s (720 k-points) on 4 vCPUs, summing to 58 s.", "r²SCAN single point (8 atoms, 288 k-points, spin-polarised, light settings): 8 s on 16 vCPUs (AMD EPYC).", "r²SCAN relaxation (8 atoms, 324 k-points, 6 steps): 30 s on 4 vCPUs (Intel Xeon 6975P-C).", "r²SCAN relaxation (8 atoms, 720 k-points, 4 steps): 11 s on 16 vCPUs (AMD EPYC).", "r²SCAN single point with band energies (8 atoms, 400 k-points, bands at 505 k-points): 3 s on one H100 GPU.", "r²SCAN single point with density of states (8 atoms, 189 k-points, 1,512-point k-mesh for the density of states): 24 s on 4 vCPUs (AMD EPYC 9R45).", "r²SCAN+SOC single point with density of states (8 atoms, 189 k-points, 1,512-point k-mesh for the density of states): 43 s on 16 vCPUs (AMD EPYC).", "Together these used 25 vCPU-minutes and 3 s of an H100."]}}